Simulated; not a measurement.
{"material": "HfO2 with Ce on 6.25% of the cation sites, with the dopants in quasi-random arrangement 2, stress-free", "series": ["HfO2 with 2 Ce on cation sites, in a cell of 32 formula units, stress-free: the dopants' arrangement changes", "HfO2 with 2 X on cation sites, in a cell of 32 formula units, with the dopants in quasi-random arrangement 2, stress-free: the element X changes", "HfO2 with n Ce on cation sites, in a cell of 32 formula units, with the dopants in quasi-random arrangement 2, stress-free: the number n changes"], "method": "Plane-wave PAW DFT in our DFT code, with static nuclei, in a neutral periodic cell of 32 formula units, Hf30Ce2O64. Structures were searched with the learned potential PET-MAD, which also proposed the steps, and relaxed on r²SCAN+rVV10's forces at the k-point (¼, ¼, ¼). Values in r²SCAN, PBEsol and LDA are each relaxed again in that functional, on its own lattice, and HSE06's are single points on the r²SCAN+rVV10 structures. Energies, gaps and charges are taken on four k-points that include Γ, after a search for lower electronic states, which also tries spin in the main method, and in the others if the gap is narrow. A gap is between the last filled and the first empty level there, a defect's included. The smooth cutoff is centred at 570 eV, or 510 eV in HSE06. The cell's edges are free and its angles held, but for the monoclinic phase's own. The polar phase's long axis is a, its polar and spacer layers alternate along b, and its polar axis is c. Space groups are those of the pure oxides. Each phase was tested for a plateau by relaxing its atoms further, towards 0.001 eV/Å, and then its cell if they moved, and any fall of over 0.5 meV per formula unit was kept. The cations are in one fixed quasi-random arrangement. Coordinations are Hoppe's effective ones, with their weighted bond lengths. The search for the tetragonal phase leans against forms in which Hf and Zr lose their eighth bond, and of two searches for a sevenfold phase, one that keeps it whole is preferred to one that half collapses. Two cells' levels are lined up by the mean electrostatic potential at their O atoms. There is no vibrational, surface or interface energy.", "known_errors": ["The checks against measurements give mean differences, for r²SCAN+rVV10 unless another method is named. Our marks were set beforehand. A value's is in brackets, and changes between compositions or stresses have to be within 50% of their size, with 80% going the right way.", "The polar phase's lattice constants, against measured ones of HfO2 with Ce, Y or Zr and of ZrO2: 0.6% off on 16 values (mark 1%). This met our marks.", "The HSE06 gap, against a film of Hf0.5Zr0.5O2: 6% too high on 1 value (mark 10%). This met our marks.", "The tetragonal phase's energy over the monoclinic's at 0 K, against the heats of that change in hot HfO2 and ZrO2: 28% too high on 2 values (mark 30%); the change is 98% off. This missed our marks.", "Whether the dopants with which one lab found a high remanent polarisation (Y, La, Sr, Ba, Nd, Sm and Er) favour polar over monoclinic HfO2, at 6.25%, more than those with a low one (Al, Ga, In, Mg, Co and Ni): 42 of 42 pairs go the right way. This met our marks. The order within either group wasn't tested.", "Which way HfO2's phases move with more Y, Sr, Ba, Mg or Ce, against experiment: 5 of 6 go the right way. This met our marks. The wrong one is Mg's.", "Other dopants weren't checked, nor the effects of vacancies or strain.", "VASP's r²SCAN+rVV10 differs by 6% on 23 energies (of 36 meV per formula unit on average).", "In undoped crystals, on 33 energies (of 47 meV per formula unit on average), the differences from the RPA are 6% for r²SCAN+rVV10, 33% for r²SCAN, 13% for PBEsol, 35% for LDA and 50% for HSE06.", "A doped cell's stress-free phases are searched twice, the second time harder. So a lower form may remain.", "Another quasi-random arrangement of the dopants changed 84 energies between phases by 24% on average, and 28 meV per formula unit at most."], "energy_over_the_polar_phase_meV_per_formula_unit": {"monoclinic (P2₁/c)": {"r²SCAN+rVV10": -28.7, "r²SCAN": -46.5, "PBEsol": -46.2, "LDA": -33.7, "HSE06": -56.2, "methods_agree_on_the_sign": "yes"}, "antipolar orthorhombic (Pbca)": {"r²SCAN+rVV10": -16.5, "r²SCAN": -12.8, "PBEsol": -13.6, "LDA": -15.3, "HSE06": -10.2, "methods_agree_on_the_sign": "yes"}, "tetragonal (P4₂/nmc)": {"r²SCAN+rVV10": 70.6, "r²SCAN": 72.9, "PBEsol": 63.3, "LDA": 54.4, "HSE06": 66.7, "methods_agree_on_the_sign": "yes"}, "non-polar orthorhombic (Pbcn)": {"r²SCAN+rVV10": 69.4, "r²SCAN": 25.9, "PBEsol": 66.0, "LDA": 122.8, "HSE06": 1.9, "methods_agree_on_the_sign": "too close to tell"}}, "lowest_of_these": {"r²SCAN+rVV10": "monoclinic", "r²SCAN": "monoclinic", "PBEsol": "monoclinic", "LDA": "monoclinic", "HSE06": "monoclinic"}, "changes": {"from": "HfO2 with Ce on 6.25% of the cation sites, stress-free", "the polar phase's own energy, in meV per formula unit": {"r²SCAN+rVV10": -0.3, "r²SCAN": -0.2, "PBEsol": -0.2, "LDA": -0.3, "HSE06": -0.2, "methods_agree_on_the_sign": "too close to tell"}, "the monoclinic (P2₁/c) phase's energy over the polar phase's, in meV per formula unit": {"r²SCAN+rVV10": -1.0, "r²SCAN": -0.9, "PBEsol": -0.8, "LDA": -0.9, "HSE06": -0.1, "methods_agree_on_the_sign": "too close to tell"}, "the antipolar orthorhombic (Pbca) phase's energy over the polar phase's, in meV per formula unit": {"r²SCAN+rVV10": -1.6, "r²SCAN": -1.7, "PBEsol": -1.5, "LDA": -1.4, "HSE06": -1.1, "methods_agree_on_the_sign": "too close to tell"}, "the tetragonal (P4₂/nmc) phase's energy over the polar phase's, in meV per formula unit": {"r²SCAN+rVV10": 3.4, "r²SCAN": 3.2, "PBEsol": 3.1, "LDA": 3.6, "HSE06": 2.5, "methods_agree_on_the_sign": "yes"}, "the non-polar orthorhombic (Pbcn) phase's energy over the polar phase's, in meV per formula unit": {"r²SCAN+rVV10": 3.3, "r²SCAN": 3.1, "PBEsol": 2.7, "LDA": 2.9, "HSE06": 2.6, "methods_agree_on_the_sign": "yes"}, "the polar phase's gap, in eV": {"r²SCAN+rVV10": -0.03, "r²SCAN": -0.03, "PBEsol": -0.04, "LDA": -0.04, "HSE06": -0.06, "methods_agree_on_the_sign": "too close to tell"}, "the polar phase's last filled and first empty levels, in eV": {"HSE06": [0.0, -0.07]}}, "phases": {"polar orthorhombic (Pca2₁)": {"search": "PET-MAD relaxed 51 starts, of which 51 kept this phase, and r²SCAN+rVV10 refined 2.", "r²SCAN+rVV10": {"a_b_c_A": [5.252, 5.046, 5.072], "volume_per_cation_site_A3": 33.6, "by_element": {"Ce": {"coordination": 6.7, "bond_A": 2.26, "bader_charge_e": 2.41}, "Hf": {"coordination": 6.8, "bond_A": 2.134, "bader_charge_e": 2.73}, "O": {"coordination": 3.4, "bond_A": 2.138, "bader_charge_e": -1.36}}, "mean_anion_shifts_from_fluorite_A": {"tetragonal_along_a": 0.348, "polar_along_c": 0.28, "antipolar_along_c": 0.282}, "rms_shift_from_the_pure_phase_A": 0.07}, "r²SCAN": {"a_b_c_A": [5.269, 5.058, 5.088]}, "PBEsol": {"a_b_c_A": [5.247, 5.045, 5.07]}, "LDA": {"a_b_c_A": [5.201, 5.006, 5.026]}, "gap_eV": {"r²SCAN+rVV10": 2.36, "r²SCAN": 2.31, "PBEsol": 2.06, "LDA": 2.12, "HSE06": 3.96}}, "monoclinic (P2₁/c)": {"search": "PET-MAD relaxed 51 starts, of which 51 kept this phase, and r²SCAN+rVV10 refined 2.", "r²SCAN+rVV10": {"a_b_c_A": [5.284, 5.12, 5.205], "angles_deg": [90.0, 90.0, 99.1], "volume_per_cation_site_A3": 34.76, "by_element": {"Ce": {"coordination": 6.7, "bond_A": 2.247, "bader_charge_e": 2.41}, "Hf": {"coordination": 6.7, "bond_A": 2.129, "bader_charge_e": 2.72}, "O": {"coordination": 3.4, "bond_A": 2.135, "bader_charge_e": -1.35}}}, "r²SCAN": {"a_b_c_A": [5.325, 5.145, 5.2], "angles_deg": [90.0, 90.0, 99.3]}, "PBEsol": {"a_b_c_A": [5.297, 5.127, 5.196], "angles_deg": [90.0, 90.0, 99.5]}, "LDA": {"a_b_c_A": [5.238, 5.079, 5.162], "angles_deg": [90.0, 90.0, 99.4]}, "gap_eV": {"r²SCAN+rVV10": 2.4, "r²SCAN": 2.34, "PBEsol": 2.1, "LDA": 2.18, "HSE06": 3.98}, "last_filled_and_first_empty_levels'_shifts_from_the_polar_phase_eV": {"HSE06": [0.02, 0.05]}}, "antipolar orthorhombic (Pbca)": {"search": "PET-MAD relaxed 51 starts, of which 51 kept this phase, and r²SCAN+rVV10 refined 2.", "r²SCAN+rVV10": {"a_b_c_A": [5.242, 5.02, 5.074], "volume_per_cation_site_A3": 33.38, "by_element": {"Ce": {"coordination": 6.8, "bond_A": 2.261, "bader_charge_e": 2.41}, "Hf": {"coordination": 6.9, "bond_A": 2.137, "bader_charge_e": 2.73}, "O": {"coordination": 3.4, "bond_A": 2.14, "bader_charge_e": -1.36}}}, "r²SCAN": {"a_b_c_A": [5.251, 5.036, 5.089]}, "PBEsol": {"a_b_c_A": [5.238, 5.02, 5.072]}, "LDA": {"a_b_c_A": [5.197, 4.979, 5.027]}, "gap_eV": {"r²SCAN+rVV10": 2.45, "r²SCAN": 2.4, "PBEsol": 2.16, "LDA": 2.24, "HSE06": 4.05}, "last_filled_and_first_empty_levels'_shifts_from_the_polar_phase_eV": {"HSE06": [-0.11, -0.01]}}, "tetragonal (P4₂/nmc)": {"search": "PET-MAD relaxed 51 starts, of which 51 kept this phase, and r²SCAN+rVV10 refined 2.", "r²SCAN+rVV10": {"a_b_c_A": [5.198, 5.07, 5.069], "volume_per_cation_site_A3": 33.4, "by_element": {"Ce": {"coordination": 7.4, "bond_A": 2.278, "bader_charge_e": 2.41}, "Hf": {"coordination": 6.6, "bond_A": 2.142, "bader_charge_e": 2.74}, "O": {"coordination": 3.3, "bond_A": 2.149, "bader_charge_e": -1.36}}, "rms_shift_from_the_pure_phase_A": 0.06, "share_of_Hf_and_Zr_with_eight_bonds_of_those_that_vacancies_allow": 1}, "r²SCAN": {"a_b_c_A": [5.223, 5.082, 5.082]}, "PBEsol": {"a_b_c_A": [5.185, 5.067, 5.067]}, "LDA": {"a_b_c_A": [5.12, 5.025, 5.025]}, "gap_eV": {"r²SCAN+rVV10": 2.71, "r²SCAN": 2.65, "PBEsol": 2.4, "LDA": 2.45, "HSE06": 4.25}, "last_filled_and_first_empty_levels'_shifts_from_the_polar_phase_eV": {"HSE06": [-0.17, 0.13]}}, "non-polar orthorhombic (Pbcn)": {"search": "PET-MAD relaxed 51 starts, of which 51 kept this phase, and r²SCAN+rVV10 refined 2.", "r²SCAN+rVV10": {"a_b_c_A": [5.701, 4.945, 5.217], "volume_per_cation_site_A3": 36.77, "by_element": {"Ce": {"coordination": 5.8, "bond_A": 2.221, "bader_charge_e": 2.43}, "Hf": {"coordination": 5.8, "bond_A": 2.083, "bader_charge_e": 2.74}, "O": {"coordination": 2.9, "bond_A": 2.089, "bader_charge_e": -1.36}}}, "r²SCAN": {"a_b_c_A": [5.741, 4.942, 5.241]}, "PBEsol": {"a_b_c_A": [5.706, 4.945, 5.215]}, "LDA": {"a_b_c_A": [5.59, 4.942, 5.144]}, "gap_eV": {"r²SCAN+rVV10": 2.58, "r²SCAN": 2.55, "PBEsol": 2.32, "LDA": 2.31, "HSE06": 4.28}, "last_filled_and_first_empty_levels'_shifts_from_the_polar_phase_eV": {"HSE06": [-0.36, -0.03]}}}, "r²SCAN+rVV10_structure_of_the_polar_phase": {"cell_A": [[10.504, 0.0, 0.0], [0.0, 10.092, 0.0], [0.0, 0.0, 10.144]], "fractional_positions": {"Ce": "0.0103 0.0009 0.0048; 0.9906 0.2519 0.2570", "Hf": "0.0159 0.0049 0.5029; 0.9837 0.2418 0.7505; 0.0157 0.5124 0.9945; 0.0180 0.5113 0.5016; 0.9833 0.7383 0.2512; 0.9828 0.7379 0.7448; 0.2394 0.0059 0.2547; 0.2344 0.0094 0.7486; 0.2673 0.2410 0.9981; 0.2665 0.2404 0.5007; 0.2361 0.5132 0.2467; 0.2345 0.5075 0.7507; 0.2694 0.7403 0.9975; 0.2685 0.7408 0.5011; 0.5166 0.0090 0.0003; 0.5168 0.0081 0.4995; 0.4832 0.2430 0.2497; 0.4832 0.2403 0.7500; 0.5154 0.5080 0.9991; 0.5159 0.5080 0.4993; 0.4845 0.7426 0.2492; 0.4843 0.7415 0.7493; 0.7326 0.0109 0.2496; 0.7331 0.0079 0.7496; 0.7632 0.2439 0.9990; 0.7632 0.2408 0.5043; 0.7306 0.5116 0.2499; 0.7316 0.5071 0.7485; 0.7643 0.7381 0.9977; 0.7650 0.7413 0.4997", "O": "0.1448 0.1399 0.1266; 0.1233 0.1359 0.3824; 0.1322 0.1443 0.6257; 0.1227 0.1511 0.8717; 0.0686 0.4268 0.1736; 0.1759 0.4024 0.4205; 0.0663 0.4117 0.6811; 0.1850 0.4125 0.9307; 0.1336 0.6531 0.1220; 0.1189 0.6438 0.3740; 0.1343 0.6431 0.6229; 0.1174 0.6447 0.8707; 0.0713 0.9093 0.2001; 0.1870 0.9086 0.4386; 0.0654 0.9096 0.6837; 0.1894 0.9058 0.9249; 0.3868 0.1064 0.1257; 0.3694 0.1061 0.3764; 0.3833 0.1047 0.6249; 0.3676 0.1036 0.8750; 0.3152 0.3414 0.1797; 0.4307 0.3411 0.4304; 0.3153 0.3390 0.6798; 0.4333 0.3399 0.9287; 0.3836 0.6060 0.1243; 0.3673 0.6053 0.3748; 0.3839 0.6043 0.6252; 0.3679 0.6046 0.8743; 0.3198 0.8403 0.1780; 0.4340 0.8406 0.4280; 0.3179 0.8389 0.6806; 0.4376 0.8385 0.9304; 0.6306 0.1477 0.1254; 0.6160 0.1450 0.3756; 0.6319 0.1431 0.6262; 0.6141 0.1439 0.8752; 0.5633 0.4128 0.1801; 0.6813 0.4095 0.4292; 0.5649 0.4084 0.6783; 0.6806 0.4112 0.9288; 0.6321 0.6463 0.1248; 0.6159 0.6456 0.3752; 0.6327 0.6438 0.6245; 0.6165 0.6445 0.8745; 0.5689 0.9102 0.1801; 0.6832 0.9091 0.4295; 0.5665 0.9092 0.6790; 0.6864 0.9111 0.9304; 0.8705 0.1098 0.1275; 0.8642 0.1024 0.3814; 0.8834 0.1043 0.6266; 0.8599 0.1130 0.8705; 0.8111 0.3489 0.1754; 0.9268 0.3434 0.4479; 0.8131 0.3375 0.6861; 0.9356 0.3390 0.9342; 0.8819 0.6082 0.1219; 0.8667 0.6047 0.3731; 0.8817 0.6037 0.6224; 0.8652 0.6000 0.8714; 0.8228 0.8458 0.1735; 0.9341 0.8357 0.4332; 0.8156 0.8391 0.6785; 0.9308 0.8260 0.9220"}}, "run_times": ["one phase's search with PET-MAD, and its r²SCAN+rVV10 relaxations in our DFT code, 5 runs (96 atoms): 226 to 351 s each on 4 vCPUs (AMD EPYC).", "one phase's search with PET-MAD, and its r²SCAN+rVV10 relaxations in our DFT code, 5 runs (96 atoms): 223 to 491 s each on 8 vCPUs (AMD EPYC, Intel Xeon).", "tighter r²SCAN+rVV10 relaxations of the phases in our DFT code, 5 runs (96 atoms): 51 to 173 s each on 8 vCPUs (AMD EPYC, Intel Xeon).", "r²SCAN+rVV10 single points in our DFT code, with a search for lower electronic states and Bader charges (96 atoms): 1,752 s on 8 vCPUs (AMD EPYC).", "the phases, bands and saddle relaxed again in r²SCAN, in our DFT code, with steps from PET-MAD (96 atoms): 2,111 s on 8 vCPUs (Intel Xeon).", "tighter r²SCAN relaxations of the phases in our DFT code (96 atoms): 747 s on 8 vCPUs (Intel Xeon).", "r²SCAN single points in our DFT code, with a search for lower electronic states (96 atoms): 3,562 s on 8 vCPUs (Intel Xeon).", "the phases, bands and saddle relaxed again in PBEsol, in our DFT code, with steps from PET-MAD (96 atoms): 7,740 s on 8 vCPUs (Intel Xeon).", "tighter PBEsol relaxations of the phases in our DFT code (96 atoms): 918 s on 8 vCPUs (Intel Xeon).", "PBEsol single points in our DFT code, with a search for lower electronic states (96 atoms): 1,457 s on 8 vCPUs (Intel Xeon).", "the phases, bands and saddle relaxed again in LDA, in our DFT code, with steps from PET-MAD (96 atoms): 1,860 s on 8 vCPUs (Intel Xeon).", "tighter LDA relaxations of the phases in our DFT code (96 atoms): 178 s on 8 vCPUs (AMD EPYC).", "LDA single points in our DFT code, with a search for lower electronic states (96 atoms): 593 s on 8 vCPUs (AMD EPYC).", "HSE06 single points in our DFT code, with a search for lower electronic states (96 atoms): 4,860 s on 16 vCPUs (AMD EPYC).", "r²SCAN+rVV10 single points in our DFT code, with a search for lower electronic states (96 atoms): 191 s on 8 vCPUs (AMD EPYC).", "HSE06 single points in our DFT code, with a search for lower electronic states (96 atoms): 119 s on one H100."]}